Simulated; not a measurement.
{"formula": "RuGa", "space_group": "Pm-3m", "property": "a structure, formation energy and energy above competing phases from up to four learned potentials", "method": {"name": "a look by learned potentials, starting from the crystal as relaxed in r²SCAN", "program": "UPET 0.3.1; MACE 0.3.16; ASE 3.30", "run_in": "the learned potential PET-MAD", "as_run": ["Learned potentials relaxed the crystal again, with its symmetry kept, so the structure and all values here come from their relaxations and not from DFT's. They give no moments and no gap. This is PET-MAD's structure."], "in_general": "Up to four learned potentials, and not DFT, relax the crystal, its elements and its likeliest competing phases: PET-MAD 1.6 and PET-OMATPES, which learned r²SCAN, and PET-OMat and MACE-MPA-0, which learned PBE. The first that suits it gives the values. None has dispersion or tells magnetic orders apart. For nine in ten dense, nonmagnetic crystals, volume was within 1% of r²SCAN's, and energy above competing phases within 25 meV per atom. ASE relaxes each structure, and our own scripts compare their energies. A gas is taken as a solid, with a fixed correction to r²SCAN's gas in the potentials that learned that functional."}, "notes": ["potential | learned from | space group | volume (Å³ per atom) | formation energy (eV per atom) | height above the lowest mixture (meV per atom)", "Fixed settings of the potentials' relaxations of a crystal and its competing phases, unless a run says otherwise: BFGS moves the atoms and the cell together, in steps of up to 0.15 Å, until the forces are under 0.003 eV/Å or ten energies in a row lie within 0.04 meV per atom. It stops after 300 steps, or fewer in a cell of over 20 atoms, and has then settled only if its energy moved by under 2 meV per atom in the last fifth of those steps."], "values": {"volume_in_a_learned_potential_at_its_own_relaxed_structure_in_Å³_per_atom": 13.48, "formation_energy_in_a_learned_potential_at_its_own_relaxed_structures_in_eV_per_atom": -0.322, "energy_above_competing_phases_in_a_learned_potential_at_its_own_relaxed_structures_in_meV_per_atom": 12}, "structure": {"cell": {"a": 2.998}, "sites": [["Ru", "1a", 0, 0, 0], ["Ga", "1b", 0.5, 0.5, 0.5]], "relaxed_in": "r²SCAN", "starting_structure": "a measured one from the Crystallography Open Database"}, "notes_on_the_results": {"notes": ["Learned potentials relaxed the crystal again, with its symmetry kept, so the structure and all values here come from their relaxations and not from DFT's. They give no moments and no gap. This is PET-MAD's structure.", "Relaxed RuGa: space group Pm-3m, 2 atoms in the primitive cell, 13.48 Å³ per atom, 10.52 g/cm³", "{\"group\": \"Pm-3m\", \"cell\": {\"a\": 2.998}, \"sites\": [[\"Ru\", \"1a\", 0, 0, 0], [\"Ga\", \"1b\", 0.5, 0.5, 0.5]]}", "Neighbours: Ru has 8 Ga at 2.60 Å and 6 Ru at 3.00 Å. Ga has 8 Ru at 2.60 Å and 6 Ga at 3.00 Å.", "PET-MAD | r²SCAN | Pm-3m | 13.48 | −0.322 | 12", "PET-OMATPES | r²SCAN | Pm-3m | 13.51 | −0.326 | 1", "PET-OMat | PBE | Pm-3m | 13.92 | −0.254 | 8", "MACE-MPA-0 | PBE | Pm-3m | 14.02 | −0.300 | −14", "Each potential's energies are on its own scale. It relaxed the elements too, and the listed phase that was likeliest to compete: one compound of another formula. In PET-MAD the energy above these competing phases is 12 meV per atom, which is the height above the mixture.", "In each potential, the lowest mixture is 75% RuGa₂ (from the Materials Project, space group Fddd) and 25% elemental Ru (space group P6_3/mmc), by atoms.", "Relaxing the crystal took 0 steps in PET-MAD, 2 steps in PET-OMATPES, 3 steps in PET-OMat and 3 steps in MACE-MPA-0."]}, "run_times": {"this_calculation": ["The learned potentials MACE-MPA-0, PET-MAD, PET-OMat and PET-OMATPES, relaxation in each, 5 runs: from 19 s (4 atoms) to 28 s (2 atoms) on 4 vCPUs, summing to 1.9 min."]}}